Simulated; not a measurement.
{"title": "Diffusion of Mn through ZrSi₂, by Zr vacancies", "series": ["Guests in ZrSi₂, on the Zr site", "Mn in silicides, on a metal's site"], "method": "Plane-wave PAW DFT in our DFT code, in a neutral periodic cell of the ideal crystal, of fixed size, at 0 K, with no zero-point energy or spin–orbit coupling. The learned potential PET-MAD-S 1.6 proposed starting structures, and gives none of the values. r²SCAN relaxed them with quicker settings: a 2×2×2 k-mesh, a smearing of 0.2 eV, coarser grids, larger cores for a host's late metals, and plane waves that fade out around 390 eV. r²SCAN's energies are single points at those structures, on a 5×5×5 mesh (interpolated from a coarser one) with that cutoff at 510 eV and a search for lower electronic and magnetic states, and are extrapolated from a smearing of 0.1 eV to none. PBEsol, RPBE and optB86b-vdW gave single points on the coarse mesh, with spin only where r²SCAN has moments and with those structures stretched to each one's own lattice, and take r²SCAN's correction for the mesh.", "search": "The potential found 46 forms and tried 203 paths between them. r²SCAN then made 24 relaxations, screened the saddles that could matter by single points, and made 12 climbing-image elastic bands, from bent starts. No saddle's vibrations were calculated. The search allows one vacancy, within 6.6 Å of the guest, and at most one host atom on a wrong site, so it leaves out clusters of vacancies. This is diffusion through the perfect lattice, while in a real film grain boundaries are often much faster.", "definitions": "The migration barrier is the highest saddle of the lowest path found on which the guest can travel without end, over the defect's lowest form. The pair has to travel as a whole, so the vacancy must also get round the guest, or leave it and come back. A binding energy is positive where the two attract. The activation energies are the highest saddle over the lone guest on its site, with and without the cost of making the vacancy, and hold at low temperature while few guests are paired. But where a vacancy costs less than the binding energy, most guests on these sites are paired in equilibrium, so the one with equilibrium vacancies counts from the pair, and equals the migration barrier. Clusters aren't allowed for. A guest that prefers another sort of site has to pay that difference too. A removed host atom goes to a reservoir at either of two limits. Each is where the host meets that pure element (hexagonal close-packed Zr; diamond-cubic Si) or, if that comes first, where the other element's vacancies cost nothing. Each method has its own limits, which are named as in r²SCAN. These are outer bounds, which ignore antisites, the host's other compounds and any that the guest would form. A relaxation volume is by how much the defect would swell the crystal at a fixed shape (which the bulk modulus also assumes), and directions are on the conventional cell's three axes.", "known_errors": "Against measurements, the main method's activation energies with equilibrium vacancies, taken at a pure element's chemical potential or midway between the two and not at these records' narrower limits, were 51% off on average (2.25 eV, and at worst 101% too high, for Mo in MoSi₂) for 10 cases in TiC, ZrC, NbC, NiAl, MoSi₂, TiSi₂, CoSi₂ and TiN, and 9 were too high. That misses our mark for the values. The other functionals erred alike. The cell's size and the search's limits explain a part. The rest, which wasn't tested, is probably that real samples are off stoichiometry, and diffuse by clusters of defects or along boundaries. So diffusion in a real film may be many decades faster. The barrier wasn't checked apart from the other terms. In tests, a final mesh 1.6 times as dense moved 9 barriers by 0.01 eV on average (0.4% of their size, and 0.03 eV at most), and 21 vacancies' formation energies by 0.03 eV on average (1.4% of their size, and 0.13 eV at most). Cells of twice the size moved 14 barriers by 0.09 eV on average (3.0% of their size, and 0.39 eV at most), and 12 vacancies' formation energies by 0.07 eV on average (2.3% of their size, and 0.29 eV at most). VASP in our DFT code's place moved 7 barriers by 0.01 eV on average (0.3% of their size, and 0.02 eV at most), and 4 vacancies' formation energies by 0.01 eV on average (0.3% of their size, and 0.02 eV at most). The search can miss a lower path or form. Of 53 routes that a test searched again, twice as hard and with other potentials, 4 ended with a saddle or a resting form over 0.1 eV lower, and 2 with one that much higher, by up to 23% of the barrier. Binding energies are less sure in proportion. The denser mesh moved 7 of them by 0.03 eV on average (9% of their size, and 0.06 eV at most), and the larger cells moved 10 by 0.04 eV (10%, and 0.14 eV at most).", "host": {"name": "ZrSi₂", "structure": "ZrSi₂ type (C49)", "space_group": "Cmcm (63)", "r²SCAN lattice constants, Å": [3.688, 14.868, 3.666], "r²SCAN bulk modulus, GPa": 133, "supercell": "120 sites, at least 13.93 Å from their images", "formation energy, eV per atom": {"r²SCAN": -0.66, "PBEsol": -0.76, "RPBE": -0.63, "optB86b-vdW": -0.67}, "r²SCAN mean Bader charges, e": {"Zr": 1.44, "Si": -0.72}, "r²SCAN chemical potentials, in eV from the pure elements'": {"Zr-rich (where Si vacancies cost nothing)": {"Zr": -0.4, "Si": -0.79}, "Si-rich": {"Zr": -1.99, "Si": 0.0}}}, "values": {"migration barrier, eV": {"r²SCAN": 3.86, "PBEsol": 3.99, "RPBE": 3.63, "optB86b-vdW": 3.77}, "vacancy's formation energy, eV": {"against pure Zr": {"r²SCAN": 3.59, "PBEsol": 3.58, "RPBE": 3.28, "optB86b-vdW": 3.44}, "Zr-rich (where Si vacancies cost nothing)": {"r²SCAN": 3.19, "PBEsol": 3.58, "RPBE": 3.05, "optB86b-vdW": 3.44}, "Si-rich": {"r²SCAN": 1.61, "PBEsol": 1.3, "RPBE": 1.39, "optB86b-vdW": 1.43}}, "activation energy with equilibrium vacancies, eV": {"Zr-rich (where Si vacancies cost nothing)": {"r²SCAN": 7.1, "PBEsol": 7.41, "RPBE": 6.64, "optB86b-vdW": 7.12}, "Si-rich": {"r²SCAN": 5.51, "PBEsol": 5.13, "RPBE": 4.98, "optB86b-vdW": 5.11}}, "binding energy of the lowest pair, eV": {"r²SCAN": -0.05, "PBEsol": 0.16, "RPBE": 0.04, "optB86b-vdW": 0.09}, "activation energy at a fixed concentration of vacancies, eV": {"r²SCAN": 3.91, "PBEsol": 3.84, "RPBE": 3.59, "optB86b-vdW": 3.68}, "r²SCAN binding energy of a pair 6.34 Å apart, partly with the quicker settings, eV": -0.18, "the path's highest hop that moves the guest": {"in which": "the guest moves 2.79 Å", "its top over the lowest pair, eV": {"r²SCAN": 2.27, "PBEsol": 2.48, "RPBE": 2.14, "optB86b-vdW": 2.29}}, "directions": "That barrier is for travel along [1 0 0] or any equivalent. A vacancy that goes further than 6.6 Å from the guest wasn't tried, and might open more directions at that barrier.", "migration barrier within the (0 1 0) plane or any equivalent (an upper bound), eV": {"r²SCAN": 3.98, "PBEsol": 4.24, "RPBE": 3.78, "optB86b-vdW": 3.95}, "migration barrier in all three dimensions (an upper bound), eV": {"r²SCAN": 5.18, "PBEsol": 5.47, "RPBE": 4.98, "optB86b-vdW": 5.35}, "agreement": "r²SCAN, PBEsol, RPBE and optB86b-vdW put the migration barrier from 3.63 to 3.99 eV, a spread of 9% of r²SCAN's value."}, "rates": {"about": "Each is log₁₀ of a rate in s⁻¹, as ν exp(−E/kT) with that functional's energy. ν is 3.8 THz, the frequency in a sine-shaped well of the limiting hop's r²SCAN height, length and mass. That leaves out the entropy and the number of equivalent hops, which can add two or more decades, and an error of 0.1 eV is 0.75 decades at 400 °C.", "one pair's passages over the highest saddle": {"100 °C": {"r²SCAN": -39.5, "PBEsol": -41.4, "RPBE": -36.5, "optB86b-vdW": -38.3}, "400 °C": {"r²SCAN": -16.3, "PBEsol": -17.3, "RPBE": -14.6, "optB86b-vdW": -15.6}, "800 °C": {"r²SCAN": -5.5, "PBEsol": -6.2, "RPBE": -4.5, "optB86b-vdW": -5.1}}}, "the lowest form, in r²SCAN": {"form": "The guest is on a site of Zr, 0.22 Å from its centre. Empty site: Zr (3.6 Å from the guest).", "guest's nearest atoms' distances, Å": {"Si": [2.55, 2.55, 2.58, 2.65, 2.65, 2.67, 2.73, 2.73, 3.04, 3.04]}, "guest's Bader charge, e": 0.63, "guest's Bader volume, Å³": 11.7, "guest's moment, μB": 3.3, "relaxation volume, Å³": -15.3, "atoms around the guest (x y z from it, Å)": "Si -1.61 0.82 1.80; Si 1.61 0.82 1.80; Si 0.00 -1.83 1.81; Si 1.83 -1.92 -0.07; Si -1.83 -1.92 -0.07; Si 0.00 -1.91 -1.87; Si -1.77 0.96 -1.85; Si 1.77 0.96 -1.85; Si -1.82 2.44 -0.02; Si 1.82 2.44 -0.02"}, "the highest saddle, in r²SCAN": {"on a hop in which": "an atom of Zr moves 3.68 Å", "guest's nearest atoms' distances, Å": {"Si": [2.29, 2.29, 2.46, 2.59, 2.68, 2.71, 2.84]}, "guest's Bader charge, e": 0.37, "guest's Bader volume, Å³": 12.0, "guest's moment, μB": 2.95, "relaxation volume, Å³": 0.0, "guest's moment in the other methods, μB": {"PBEsol": 1.87, "RPBE": 2.39, "optB86b-vdW": 2.11}, "atoms around the guest (x y z from it, Å)": "Si 1.73 0.68 1.34; Si -0.50 -1.30 -1.83; Si -2.04 0.58 1.23; Si -0.24 -2.23 1.29; Si 1.50 -2.14 -0.57; Si 1.59 2.12 -0.59; Si 1.48 0.54 -2.36; Si -2.04 2.10 -0.60; Zr -0.21 -0.14 3.12; Si -2.00 0.60 -2.43; Zr -0.22 2.97 1.25"}, "path": {"about": "Energies here are r²SCAN's with the quicker settings, over form A, which is the lowest with the final ones. These hops can be repeated without end, and each round advances the guest by 1.84 Å along [1 0 0] on average.", "forms": {"A": {"energy, eV": 0.0, "form": "The guest is on a site of Zr, 0.22 Å from its centre. Empty site: Zr (3.6 Å from the guest)."}, "B": {"energy, eV": 0.07, "form": "The guest is on a site of Zr, 0.26 Å from its centre. Empty site: Zr (4.8 Å from the guest)."}, "C": {"energy, eV": 0.86, "form": "The guest lies off the sites, 1.98 Å from the nearest. Empty sites: Zr (2.9 Å from the guest), Zr (2.9 Å from the guest)."}}, "hops": [{"from": "B", "to": "B", "in which": "an atom of Zr moves 3.68 Å", "top, eV": 3.75}, {"from": "B", "to": "C", "in which": "the guest moves 2.79 Å", "top, eV": 2.2}, {"from": "C", "to": "B", "in which": "the guest moves 2.68 Å", "top, eV": 1.96}]}, "run_times": ["r²SCAN relaxation of the perfect supercell, in our DFT code (120 atoms): 83 s on 16 vCPUs (AMD EPYC).", "r²SCAN single points at the full cutoff, on the fine mesh with a search for lower electronic states, and on the coarse mesh, in our DFT code, 11 runs (119 to 120 atoms): 28 to 38 s each on one H100.", "single points in PBEsol, RPBE, optB86b-vdW, in our DFT code, 4 runs (119 to 120 atoms): 10 to 174 s each on one H100.", "relaxations of a reference crystal or molecule in each functional, in our DFT code, 8 runs (2 to 8 atoms): 6 to 105 s each on 8 vCPUs (AMD EPYC, AMD EPYC 9755).", "a search for forms and paths with the learned potential PET-MAD-S 1.6, which only proposes structures (119 atoms): 4,111 s on 8 vCPUs (AMD EPYC).", "a stretch of the search for the lowest path, which is many r²SCAN relaxations and elastic bands, in our DFT code (119 atoms): 695 s on one H100.", "a search for single sites' forms with the learned potential PET-MAD-S 1.6, which only proposes structures, 2 runs (119 to 120 atoms): 117 to 249 s each on 4 vCPUs (AMD EPYC, Intel Xeon).", "r²SCAN relaxations of one site, in our DFT code, 2 runs (119 to 120 atoms): 337 to 412 s each on 8 vCPUs (AMD EPYC, AMD EPYC 9755)."]}